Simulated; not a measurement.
{"formula": "Y2Nb3Si4", "space_group": "P2_1/c", "property": "orbital make-up of the electronic states", "method": {"name": "r²SCAN, with Löwdin's projections of the states", "program": "our DFT code", "known_error": "In our tests on 61 crystals, our DFT code and VASP agreed within 0.05 eV on a centre and 1 point on a share nine times in ten, but another choice of orbitals often changes a share by 10 to 60% of itself, and typically moves a centre by 0.1 eV, or by 0.3 for an early metal's d and 0.7 for a metal's p."}, "notes": ["Our DFT code projects the states on free atoms' orbitals, made orthogonal by Löwdin's method, and our own script averages over energy, so counts and shares are approximate.", "A shell's centre is the mean energy of the middle 80% of its filled states, over all its element's atoms, and its marks are the means around their 10% and 90% points. Its count includes its share of the bonds, so a formally empty shell has one too.", "Energies are from the Fermi level, and states are counted down to −17 eV. A shell may have gaps between its marks, so its centre is a mean and needn't be a level. Weight in a distant band can pull a mark far out, and the centre too.", "Densities of states are of both spins, and are converged to about 5%, except beside narrow peaks and in dips. Those at the Fermi level are averaged over about 0.1 eV, so beside a steep edge they take in its tail.", "The rest of the states lies in shells that aren't named, such as most elements' outer s, or in no orbital, as between the atoms. Most metals' empty p shells aren't projected on, so their neighbours' counts and shares take in part of that weight.", "The d shell of Y is wide enough to take in part of the neighbours' states, so its weight in the filled states and at the Fermi level can be too high."], "structure": {"cell": {"a": 7.044, "b": 7.058, "c": 6.895, "beta": 108.76}, "sites": [["Y", "4e", 0.3115, 0.1702, 0.4341], ["Nb", "2a", 0, 0, 0], ["Nb", "4e", 0.243, 0.6769, 0.2523], ["Si", "4e", 0.0053, 0.1247, 0.6273], ["Si", "4e", 0.4164, 0.5369, 0.631]], "relaxed_in": "r²SCAN", "starting_structure": "a calculated one from the Alexandria database"}, "values": {"filled_shells": {"Y 4d": {"electrons_per_atom": 2.3, "centre_eV": -2.3, "lower_mark_eV": -7.0, "upper_mark_eV": -0.4}, "Nb 4d": {"electrons_per_atom": 4.4, "centre_eV": -2.12, "lower_mark_eV": -5.5, "upper_mark_eV": -0.5}, "Si 3p": {"electrons_per_atom": 2.9, "centre_eV": -2.98, "lower_mark_eV": -5.6, "upper_mark_eV": -1.3}}, "states_at_the_fermi_level_per_eV_per_atom": 0.47, "mean_states_per_eV_per_atom_in_ranges_from_the_fermi_level": {"−1.5 to 0 eV": 0.65, "−0.3 to 0 eV": 0.53, "0 to 0.3 eV": 0.34, "0 to 1.5 eV": 0.39}, "shares_at_the_fermi_level_percent": {"Nb 4d": 59, "Y 4d": 23, "Si 3p": 12, "the rest": 6}, "states_at_the_fermi_level_per_eV_per_atom_of_its_element": {"Y 4d": 0.49, "Nb 4d": 0.83, "Si 3p": 0.12}}, "ground_state": {"method": "r²SCAN", "program": "our DFT code", "energy_above_hull_meV_per_atom": 0, "magnetic_order": "none"}, "notes_on_the_results": {"notes": ["Within 1.5 eV of the Fermi level the density of states, per eV and atom and averaged over about 0.1 eV, is highest (0.86) at −1.05 eV. Within 1.5 eV of the Fermi level it is lowest (0.13) at +0.40 eV."]}, "run_times": {"this_property": ["Our DFT code, r²SCAN single point with density of states (18 atoms, 180 k-points, 10×10×10 k-mesh for the density of states): 75 s on 16 vCPUs (AMD EPYC)."]}}